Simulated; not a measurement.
{"formula": "Cs2GaAlSe4", "space_group": "C2", "property": "orbital make-up of the electronic states", "method": {"name": "r²SCAN+rVV10, with Löwdin's projections of the states", "program": "our DFT code", "known_error": "In our tests on 61 crystals, our DFT code and VASP agreed within 0.05 eV on a centre and 1 point on a share nine times in ten, but another choice of orbitals often changes a share by 10 to 60% of itself, and typically moves a centre by 0.1 eV, or by 0.3 for an early metal's d and 0.7 for a metal's p."}, "notes": ["Our DFT code projects the states on free atoms' orbitals, made orthogonal by Löwdin's method, and our own script averages over energy, so counts and shares are approximate.", "A shell's centre is the mean energy of the middle 80% of its filled states, over all its element's atoms, and its marks are the means around their 10% and 90% points. Its count includes its share of the bonds, so a formally empty shell has one too.", "Energies are from the valence-band top, and states are counted down to −17 eV. A shell may have gaps between its marks, so its centre is a mean and needn't be a level. Weight in a distant band can pull a mark far out, and the centre too.", "The shares of the highest filled and the lowest empty state are means over any states that are degenerate with them. Those within 0.3 eV can differ, since a flatter band nearby can outweigh that state.", "The rest of the states lies in shells that aren't named, such as most elements' outer s, or in no orbital, as between the atoms. At the lowest empty state it is so large that the named shells are a poor description. Most metals' empty p shells aren't projected on, so their neighbours' counts and shares take in part of that weight.", "The empty d shell of Cs isn't projected on, so the other atoms' shares take in part of that weight.", "These states are calculated without spin–orbit coupling, which would split Cs 5p and Se 4p.", "The remaining notes are on the crystal's structure and ground state.", "The gap in r²SCAN+rVV10 is typically 20 to 30% too narrow, by our tests."], "structure": {"cell": {"a": 7.607, "b": 12.534, "c": 6.09, "beta": 113.55}, "sites": [["Cs", "2a", 0, 0, 0], ["Cs", "2b", 0, 0.283, 0.5], ["Ga", "2a", 0, 0.6388, 0], ["Al", "2b", 0, 0.6442, 0.5], ["Se", "4c", 0.1876, 0.5361, 0.3503], ["Se", "4c", 0.1865, 0.7476, 0.8455]], "relaxed_in": "r²SCAN+rVV10", "starting_structure": "a calculated one from the Open Quantum Materials Database"}, "values": {"filled_shells": {"Cs 5p": {"electrons_per_atom": 6.0, "centre_eV": -7.88, "lower_mark_eV": -8.0, "upper_mark_eV": -7.7}, "Ga 4s": {"electrons_per_atom": 1.0, "centre_eV": -6.64, "lower_mark_eV": -12.9, "upper_mark_eV": -5.0}, "Ga 4p": {"electrons_per_atom": 1.8, "centre_eV": null, "lower_mark_eV": null, "upper_mark_eV": -1.5}, "Al 3p": {"electrons_per_atom": 1.7, "centre_eV": null, "lower_mark_eV": null, "upper_mark_eV": -1.5}, "Se 4p": {"electrons_per_atom": 4.8, "centre_eV": -1.59, "lower_mark_eV": -4.2, "upper_mark_eV": -0.4}}, "shares_within_0.3_eV_of_the_valence_band_top_percent": {"Se 4p": 97, "the rest": 3}, "shares_within_0.3_eV_of_the_conduction_band_bottom_percent": {"Ga 4s": 37, "Se 4p": 29, "Al 3p": 5, "Ga 4p": 1, "the rest": 28}, "shares_of_the_highest_filled_state_percent": {"Se 4p": 98, "the rest": 1}, "shares_of_the_lowest_empty_state_percent": {"Se 4p": 20, "Ga 4s": 18, "the rest": 61}}, "ground_state": {"method": "r²SCAN+rVV10", "program": "our DFT code", "energy_above_hull_meV_per_atom": 14, "magnetic_order": "none"}, "notes_on_the_results": {"notes": ["Part of Ga 4p lies far down, among the s bands, which pull its lower mark down to −12.1 eV, and can pull its centre too, which comes out at −5.27 eV, so neither is given as a value.", "Part of Al 3p lies far down, among the s bands, which pull its lower mark down to −12.2 eV, and can pull its centre too, which comes out at −5.59 eV, so neither is given as a value.", "The highest energy at which Cs 5p holds most of the states is −7.68 eV, and the next band begins 2.20 eV above that."]}, "run_times": {"this_property": ["Our DFT code, r²SCAN+rVV10 single point with density of states (8 atoms, 80 k-points, 810-point k-mesh for the density of states): 66 s on 16 vCPUs (Intel Xeon)."]}}